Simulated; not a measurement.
{"material": "amorphous Hf₀.₈Be₀.₂O₁.₈ on Si", "family": "amorphous insulators on silicon, germanium and other cubic channels", "design": {"channel": "Si", "host": "Hf", "guest": "Be", "share": 0.2, "nitrogen": 0}, "what": "one periodic stack of amorphous Hf₀.₈Be₀.₂O₁.₈ and Si(001), with two interfaces", "formula": "Be8Hf32O88Si88", "method": "A stack is periodic, with two abrupt interfaces on Si(001), and has no native oxide, interlayer, hydrogen or fixed charge. The insulator has just enough extra anions to take the electrons of the faces' cut bonds. The insulator was melted and quenched between the faces by the learned potential PET-MAD, with every mass set to 25 u, under restraints that keep the channel whole, its back bonds free of anions, the anions apart and the film unpolarised. Then r²SCAN relaxed it for up to about eight steps at one k-point, with the channel's inner planes held, and lined up the two sides by the potentials at their atoms. The insulator's edges are medians over 6 cells of the glass alone, which PET-MAD quenched and r²SCAN relaxed. They are from PBE0 with 1/ε∞ of exact exchange, in one snapshot of PET-MAD's zero-point and 300 K vibrations. The channel's edges are HSE06's at r²SCAN's lattice, with the valence edge raised as spin–orbit coupling raises r²SCAN's. The code is our DFT code, but for the channel's lattice and spin–orbit shift and the glass's ε∞, which are VASP's.", "check_against_measurements": {"summary": "This method failed its check, against internal photoemission from one group on 12 channels and photoemission from seven groups on silicon. Between channels, a change in the insulator's conduction edge over the channel's valence edge was 0.68 eV off (root mean square), where 0.5 was allowed and predicting no change gives 0.70. A change of insulator was 0.69 eV off for electrons, against 0.64, and 0.87 for holes, against 0.92. Without silica, both were about twice as far off as predicting no change. Against internal photoemission, the conduction edges of insulators other than silica lay 0.5 eV too low on silicon, on average, and 0.5 eV too high on germanium. Barriers for holes were 0.7 eV too high on average, and Al₂O₃'s and HfO₂'s on silicon 0.9 to 2.3 eV too high. Nine of the alloy channels weren't compared, SiGe among them. The channel's gap, which the barrier for electrons subtracts, is unchecked, as are the density, the permittivity and the bonds.", "properties": {}}, "caveats": ["The potential feels no long-range field, and it sets where the ions near the interface end up, and so the interface's dipole. Melting eight pairs again in r²SCAN moved their mean barriers by up to 0.7 eV, and the standard errors leave that out.", "A stack has a gap if r²SCAN gives it over 0.3 eV at its one k-point. The others are averaged in, and the mean is unsound if they are the majority.", "By our own rule, a cell is partly crystallised if its cations' strongest Bragg peak is over half a perfect crystal's. Glassy ones have 0.15 to 0.4 of it, and some lie between.", "The hybrid's gaps of these glasses can miss those of real films by about 2 eV either way. Silica's is 9.9 eV against a measured 8.9 (Afanas'ev and Stesmans, 2000)."], "against_photoemission": "This very pair wasn't compared. In the check's HfO₂ on Si, the insulator's conduction edge over the channel's valence edge is 0.65 eV below the median of 3 series of measurements (whose values span 0.1 eV), and the barrier for holes is 1.12 eV above the median of 6 series of measurements (whose values span 0.6 eV). In the check's Hf₀.₉Si₀.₁O₂ on Si, the insulator's conduction edge over the channel's valence edge is 0.25 eV below one group's measured value, and the barrier for holes is 0.63 eV above one group's measured value. This design may miss by another amount.", "this_stack": {"electron_barrier_ev": 1.564, "hole_barrier_ev": 3.581, "r2scan_gap_at_one_k_point_ev": 1.247}, "mean_of_all_stacks": {"electron_barrier_ev": 1.493, "hole_barrier_ev": 3.652, "percent_with_a_gap": 100.0}, "partly_crystallised": false, "strongest_bragg_peak_of_the_cations": 0.162, "mean_atom_of_the_channel_faces": {"bonds_to_insulator_anions": 2.0, "bonds_to_insulator_cations": 0.0, "bonds_along_the_face": 0.0, "share_with_under_four_bonds": 0.0}, "largest_force_left_ev_angstrom": 0.866, "quench_ps": 13.8, "structure_from_learned_potential": {"lattice_angstrom": [[10.88, 0.0, 0.0], [0.0, 10.88, 0.0], [0.0, 0.0, 29.758]], "sites_fractional": [["Si", 0.9711, 0.9668, 0.459], ["Si", 0.2579, 0.2771, 0.4568], ["Si", 0.9693, 0.5056, 0.4782], ["Si", 0.3045, 0.7963, 0.4589], ["Si", 0.5, 0.0028, 0.445], ["Si", 0.7016, 0.2027, 0.4637], ["Si", 0.476, 0.4737, 0.4524], ["Si", 0.7612, 0.7622, 0.4564], ["Si", 0.1067, 0.3891, 0.4169], ["Si", 0.3634, 0.1329, 0.4089], ["Si", 0.1295, 0.8725, 0.4154], ["Si", 0.3785, 0.632, 0.4124], ["Si", 0.6239, 0.3615, 0.4136], ["Si", 0.8663, 0.1202, 0.4166], ["Si", 0.6295, 0.871, 0.4066], ["Si", 0.8746, 0.6182, 0.413], ["Si", 0.9956, 0.2501, 0.3698], ["Si", 0.2431, 0.999, 0.3659], ["Si", 0.0013, 0.7461, 0.3679], ["Si", 0.2441, 0.5023, 0.3685], ["Si", 0.4976, 0.2501, 0.3645], ["Si", 0.7532, 0.0017, 0.3646], ["Si", 0.5011, 0.7476, 0.3639], ["Si", 0.7477, 0.4956, 0.3678], ["Si", 0.125, 0.125, 0.3199], ["Si", 0.375, 0.375, 0.3199], ["Si", 0.125, 0.625, 0.3199], ["Si", 0.375, 0.875, 0.3199], ["Si", 0.625, 0.125, 0.3199], ["Si", 0.875, 0.375, 0.3199], ["Si", 0.625, 0.625, 0.3199], ["Si", 0.875, 0.875, 0.3199], ["Si", 0.0, 0.0, 0.2742], ["Si", 0.25, 0.25, 0.2742], ["Si", 0.0, 0.5, 0.2742], ["Si", 0.25, 0.75, 0.2742], ["Si", 0.5, 0.0, 0.2742], ["Si", 0.75, 0.25, 0.2742], ["Si", 0.5, 0.5, 0.2742], ["Si", 0.75, 0.75, 0.2742], ["Si", 0.125, 0.375, 0.2285], ["Si", 0.375, 0.125, 0.2285], ["Si", 0.125, 0.875, 0.2285], ["Si", 0.375, 0.625, 0.2285], ["Si", 0.625, 0.375, 0.2285], ["Si", 0.875, 0.125, 0.2285], ["Si", 0.625, 0.875, 0.2285], ["Si", 0.875, 0.625, 0.2285], ["Si", 0.0, 0.25, 0.1828], ["Si", 0.25, 0.0, 0.1828], ["Si", 0.0, 0.75, 0.1828], ["Si", 0.25, 0.5, 0.1828], ["Si", 0.5, 0.25, 0.1828], ["Si", 0.75, 0.0, 0.1828], ["Si", 0.5, 0.75, 0.1828], ["Si", 0.75, 0.5, 0.1828], ["Si", 0.125, 0.125, 0.1371], ["Si", 0.375, 0.375, 0.1371], ["Si", 0.125, 0.625, 0.1371], ["Si", 0.375, 0.875, 0.1371], ["Si", 0.625, 0.125, 0.1371], ["Si", 0.875, 0.375, 0.1371], ["Si", 0.625, 0.625, 0.1371], ["Si", 0.875, 0.875, 0.1371], ["Si", 0.011, 0.9958, 0.0924], ["Si", 0.2524, 0.245, 0.0899], ["Si", 0.0025, 0.5003, 0.0903], ["Si", 0.2495, 0.7486, 0.09], ["Si", 0.5033, 0.0006, 0.09], ["Si", 0.7508, 0.2481, 0.0913], ["Si", 0.5019, 0.4999, 0.0909], ["Si", 0.7496, 0.7486, 0.0901], ["Si", 0.1297, 0.3734, 0.045], ["Si", 0.3826, 0.1253, 0.042], ["Si", 0.1335, 0.8788, 0.0419], ["Si", 0.3742, 0.6215, 0.0446], ["Si", 0.6275, 0.3749, 0.045], ["Si", 0.8908, 0.1268, 0.0501], ["Si", 0.6309, 0.8791, 0.0432], ["Si", 0.876, 0.6242, 0.0437], ["Si", 0.9852, 0.2695, 1.0], ["Si", 0.287, 0.9785, 0.9943], ["Si", 0.9815, 0.773, 0.0005], ["Si", 0.2715, 0.473, 0.9979], ["Si", 0.4873, 0.2735, 0.9969], ["Si", 0.7906, 0.9893, 0.0042], ["Si", 0.4852, 0.764, 0.0013], ["Si", 0.7728, 0.4745, 0.9985], ["O", 0.6614, 0.1019, 0.7462], ["O", 0.5597, 0.3897, 0.6575], ["O", 0.2747, 0.5226, 0.6553], ["O", 0.4046, 0.9074, 0.4718], ["Hf", 0.3958, 0.4049, 0.6284], ["O", 0.7497, 0.4422, 0.8334], ["O", 0.3873, 0.3377, 0.7127], ["O", 0.8413, 0.902, 0.8293], ["Be", 0.9641, 0.1995, 0.7858], ["O", 0.7429, 0.2474, 0.5127], ["O", 0.7432, 0.6807, 0.8741], ["O", 0.2017, 0.8514, 0.7003], ["O", 0.013, 0.7177, 0.854], ["O", 0.8302, 0.4765, 0.4963], ["Hf", 0.3315, 0.4255, 0.8621], ["Hf", 0.5805, 0.7043, 0.7119], ["Hf", 0.436, 0.8641, 0.6179], ["Hf", 0.6087, 0.6273, 0.5511], ["Hf", 0.743, 0.4453, 0.6461], ["Hf", 0.6751, 0.8588, 0.8588], ["Hf", 0.1133, 0.7826, 0.6441], ["O", 0.6976, 0.6364, 0.6697], ["Hf", 0.7787, 0.967, 0.7628], ["O", 0.0256, 0.6354, 0.4982], ["Hf", 0.1233, 0.7189, 0.5424], ["O", 0.3651, 0.3787, 0.4701], ["O", 0.0332, 0.7174, 0.9536], ["O", 0.4013, 0.8064, 0.7777], ["O", 0.1793, 0.1256, 0.7153], ["O", 0.4211, 0.3181, 0.5614], ["O", 0.1761, 0.9507, 0.7785], ["O", 0.1109, 0.6239, 0.5987], ["O", 0.9968, 0.4717, 0.881], ["Hf", 0.0889, 0.4699, 0.634], ["O", 0.4228, 0.1008, 0.7439], ["Hf", 0.1406, 0.1852, 0.6524], ["O", 0.9256, 0.786, 0.6625], ["O", 0.4253, 0.6017, 0.7153], ["O", 0.6431, 0.2123, 0.8467], ["Hf", 0.1, 0.6088, 0.9076], ["O", 0.3789, 0.3732, 0.9839], ["O", 0.4663, 0.8537, 0.6856], ["Be", 0.4887, 0.1196, 0.6237], ["O", 0.8772, 0.3698, 0.9881], ["O", 0.2737, 0.8023, 0.6089], ["Hf", 0.998, 0.0336, 0.5735], ["O", 0.9686, 0.198, 0.6484], ["O", 0.7295, 0.7951, 0.7384], ["O", 0.6261, 0.5555, 0.7545], ["O", 0.775, 0.0842, 0.9631], ["O", 0.0559, 0.973, 0.6531], ["O", 0.2218, 0.2787, 0.8814], ["O", 0.4516, 0.5323, 0.5825], ["Hf", 0.762, 0.4148, 0.759], ["Hf", 0.052, 0.9716, 0.724], ["O", 0.716, 0.5076, 0.5797], ["Hf", 0.5386, 0.1235, 0.8028], ["O", 0.5923, 0.0971, 0.4734], ["O", 0.9724, 0.8245, 0.7573], ["O", 0.0235, 0.0022, 0.5085], ["Be", 0.1087, 0.4943, 0.7194], ["Hf", 0.5994, 0.5902, 0.9091], ["O", 0.0373, 0.2283, 0.9505], ["O", 0.6904, 0.7162, 0.5015], ["O", 0.9528, 0.0577, 0.7762], ["O", 0.8437, 0.0026, 0.6106], ["Be", 0.7714, 0.2936, 0.8393], ["O", 0.8468, 0.49, 0.7026], ["O", 0.3839, 0.8658, 0.9844], ["O", 0.197, 0.3298, 0.6077], ["Hf", 0.7892, 0.1501, 0.6514], ["O", 0.7371, 0.2912, 0.6971], ["Hf", 0.2518, 0.0473, 0.8787], ["O", 0.3768, 0.2035, 0.6359], ["Hf", 0.2245, 0.2913, 0.752], ["Be", 0.4479, 0.4443, 0.5417], ["O", 0.1115, 0.3598, 0.6954], ["Hf", 0.4586, 0.4656, 0.7626], ["Hf", 0.6866, 0.1591, 0.913], ["O", 0.0876, 0.2654, 0.7941], ["O", 0.8582, 0.0008, 0.6985], ["Hf", 0.5482, 0.2288, 0.7056], ["O", 0.8641, 0.8655, 0.4709], ["O", 0.7198, 0.5108, 0.949], ["O", 0.9763, 0.2133, 0.5534], ["O", 0.7538, 0.2803, 0.6069], ["O", 0.8452, 0.2734, 0.7909], ["O", 0.1711, 0.0897, 0.5931], ["O", 0.3525, 0.3339, 0.8022], ["Hf", 0.8458, 0.3607, 0.5502], ["O", 0.8782, 0.876, 0.9867], ["O", 0.5214, 0.5121, 0.5041], ["Hf", 0.8752, 0.6757, 0.7146], ["O", 0.046, 0.8484, 0.5792], ["O", 0.9212, 0.4444, 0.6129], ["O", 0.2483, 0.5984, 0.8681], ["O", 0.4384, 0.0334, 0.5854], ["O", 0.5977, 0.1084, 0.6541], ["O", 0.0318, 0.4068, 0.5172], ["Hf", 0.0335, 0.2527, 0.8863], ["Hf", 0.8728, 0.577, 0.843], ["O", 0.2055, 0.5161, 0.9512], ["O", 0.0601, 0.6034, 0.6897], ["O", 0.5536, 0.2278, 0.9508], ["O", 0.275, 0.7443, 0.509], ["O", 0.5577, 0.7675, 0.589], ["O", 0.4129, 0.5628, 0.8158], ["O", 0.2581, 0.0315, 0.9441], ["O", 0.8459, 0.2429, 0.8832], ["O", 0.6414, 0.9877, 0.8997], ["O", 0.2264, 0.867, 0.8593], ["Be", 0.9001, 0.9281, 0.6532], ["O", 0.2108, 0.2253, 0.5092], ["Hf", 0.0338, 0.8909, 0.8242], ["Hf", 0.3166, 0.1728, 0.5664], ["Hf", 0.3336, 0.9325, 0.7392], ["O", 0.2282, 0.4962, 0.7467], ["O", 0.4812, 0.458, 0.895], ["O", 0.584, 0.3211, 0.7658], ["Hf", 0.3589, 0.735, 0.8373], ["Be", 0.2995, 0.5546, 0.7039], ["O", 0.3994, 0.0751, 0.8425], ["Be", 0.0777, 0.2773, 0.5258], ["O", 0.8852, 0.5766, 0.777], ["O", 0.5386, 0.6915, 0.9578], ["O", 0.6157, 0.9507, 0.8054], ["O", 0.0695, 0.069, 0.864], ["O", 0.5155, 0.7503, 0.869]]}, "structure_after_r2scan": {"lattice_angstrom": [[10.88, 0.0, 0.0], [0.0, 10.88, 0.0], [0.0, 0.0, 29.758]], "sites_fractional": [["Si", 0.9793, 0.9545, 0.4597], ["Si", 0.2651, 0.2714, 0.4544], ["Si", 0.9758, 0.5109, 0.4665], ["Si", 0.3052, 0.797, 0.4588], ["Si", 0.5033, 0.0018, 0.444], ["Si", 0.7033, 0.2041, 0.4637], ["Si", 0.4806, 0.4692, 0.4523], ["Si", 0.7613, 0.758, 0.4541], ["Si", 0.1101, 0.3838, 0.4187], ["Si", 0.3674, 0.1299, 0.4072], ["Si", 0.1324, 0.8686, 0.4134], ["Si", 0.3815, 0.6311, 0.4142], ["Si", 0.6271, 0.3597, 0.4125], ["Si", 0.8711, 0.1168, 0.4204], ["Si", 0.6312, 0.8701, 0.4063], ["Si", 0.872, 0.6174, 0.4101], ["Si", 0.9944, 0.2488, 0.3707], ["Si", 0.2446, 0.9984, 0.3649], ["Si", 0.0002, 0.7457, 0.3661], ["Si", 0.245, 0.5032, 0.3696], ["Si", 0.4991, 0.2502, 0.3637], ["Si", 0.7562, 0.0025, 0.3656], ["Si", 0.5007, 0.7475, 0.3639], ["Si", 0.7464, 0.4946, 0.3658], ["Si", 0.125, 0.125, 0.3199], ["Si", 0.375, 0.375, 0.3199], ["Si", 0.125, 0.625, 0.3199], ["Si", 0.375, 0.875, 0.3199], ["Si", 0.625, 0.125, 0.3199], ["Si", 0.875, 0.375, 0.3199], ["Si", 0.625, 0.625, 0.3199], ["Si", 0.875, 0.875, 0.3199], ["Si", 0.0, 0.0, 0.2742], ["Si", 0.25, 0.25, 0.2742], ["Si", 0.0, 0.5, 0.2742], ["Si", 0.25, 0.75, 0.2742], ["Si", 0.5, 0.0, 0.2742], ["Si", 0.75, 0.25, 0.2742], ["Si", 0.5, 0.5, 0.2742], ["Si", 0.75, 0.75, 0.2742], ["Si", 0.125, 0.375, 0.2285], ["Si", 0.375, 0.125, 0.2285], ["Si", 0.125, 0.875, 0.2285], ["Si", 0.375, 0.625, 0.2285], ["Si", 0.625, 0.375, 0.2285], ["Si", 0.875, 0.125, 0.2285], ["Si", 0.625, 0.875, 0.2285], ["Si", 0.875, 0.625, 0.2285], ["Si", 0.0, 0.25, 0.1828], ["Si", 0.25, 0.0, 0.1828], ["Si", 0.0, 0.75, 0.1828], ["Si", 0.25, 0.5, 0.1828], ["Si", 0.5, 0.25, 0.1828], ["Si", 0.75, 0.0, 0.1828], ["Si", 0.5, 0.75, 0.1828], ["Si", 0.75, 0.5, 0.1828], ["Si", 0.125, 0.125, 0.1371], ["Si", 0.375, 0.375, 0.1371], ["Si", 0.125, 0.625, 0.1371], ["Si", 0.375, 0.875, 0.1371], ["Si", 0.625, 0.125, 0.1371], ["Si", 0.875, 0.375, 0.1371], ["Si", 0.625, 0.625, 0.1371], ["Si", 0.875, 0.875, 0.1371], ["Si", 0.0084, 0.9977, 0.0922], ["Si", 0.2508, 0.2465, 0.0902], ["Si", 0.9997, 0.5027, 0.0902], ["Si", 0.2479, 0.7497, 0.0902], ["Si", 0.5018, 0.0021, 0.0898], ["Si", 0.749, 0.2498, 0.0917], ["Si", 0.5006, 0.501, 0.091], ["Si", 0.7487, 0.7499, 0.0898], ["Si", 0.1268, 0.3752, 0.0456], ["Si", 0.3791, 0.1271, 0.0418], ["Si", 0.1294, 0.8782, 0.0418], ["Si", 0.373, 0.6232, 0.0449], ["Si", 0.6245, 0.3752, 0.045], ["Si", 0.8866, 0.1284, 0.05], ["Si", 0.6291, 0.8805, 0.0428], ["Si", 0.8734, 0.6261, 0.0423], ["Si", 0.9807, 0.2725, 0.0014], ["Si", 0.2815, 0.9785, 0.9959], ["Si", 0.9781, 0.7758, 0.9989], ["Si", 0.2682, 0.4767, 0.9992], ["Si", 0.4822, 0.2769, 0.9971], ["Si", 0.7872, 0.9917, 0.0038], ["Si", 0.4817, 0.7671, 0.0017], ["Si", 0.7678, 0.475, 0.9985], ["O", 0.6499, 0.1036, 0.7463], ["O", 0.5685, 0.3863, 0.6581], ["O", 0.2683, 0.5028, 0.643], ["O", 0.407, 0.9072, 0.4706], ["Hf", 0.4045, 0.3878, 0.627], ["O", 0.7419, 0.439, 0.8324], ["O", 0.386, 0.3341, 0.7058], ["O", 0.8283, 0.9086, 0.8302], ["Be", 0.9577, 0.1954, 0.7833], ["O", 0.7326, 0.2536, 0.5135], ["O", 0.7319, 0.6823, 0.8742], ["O", 0.1872, 0.8391, 0.6984], ["O", 0.0011, 0.7169, 0.8521], ["O", 0.8614, 0.454, 0.4944], ["Hf", 0.3241, 0.4351, 0.8548], ["Hf", 0.5614, 0.7111, 0.7122], ["Hf", 0.4286, 0.8614, 0.615], ["Hf", 0.6115, 0.6237, 0.5503], ["Hf", 0.7488, 0.4455, 0.6438], ["Hf", 0.6618, 0.8622, 0.8589], ["Hf", 0.1029, 0.7609, 0.6398], ["O", 0.6903, 0.6522, 0.6726], ["Hf", 0.7685, 0.9735, 0.7635], ["O", 0.0384, 0.6279, 0.4918], ["Hf", 0.0947, 0.7561, 0.5308], ["O", 0.37, 0.3734, 0.469], ["O", 0.0282, 0.7243, 0.9508], ["O", 0.3974, 0.8098, 0.7728], ["O", 0.1779, 0.1044, 0.7117], ["O", 0.438, 0.3, 0.5605], ["O", 0.1638, 0.9355, 0.7769], ["O", 0.1129, 0.634, 0.5822], ["O", 0.9816, 0.4757, 0.8829], ["Hf", 0.1011, 0.4641, 0.6035], ["O", 0.4121, 0.1026, 0.7429], ["Hf", 0.1363, 0.1704, 0.6485], ["O", 0.9299, 0.7963, 0.6724], ["O", 0.4137, 0.5972, 0.7045], ["O", 0.6351, 0.2108, 0.8452], ["Hf", 0.0954, 0.607, 0.9078], ["O", 0.3755, 0.3784, 0.9834], ["O", 0.4542, 0.8594, 0.683], ["Be", 0.4936, 0.1114, 0.6209], ["O", 0.8737, 0.372, 0.9868], ["O", 0.2645, 0.8066, 0.6107], ["Hf", 0.9924, 0.027, 0.5762], ["O", 0.9691, 0.184, 0.6274], ["O", 0.7111, 0.8029, 0.7408], ["O", 0.6096, 0.5596, 0.7527], ["O", 0.7684, 0.0864, 0.9624], ["O", 0.0472, 0.9788, 0.651], ["O", 0.1968, 0.3208, 0.8784], ["O", 0.4702, 0.5147, 0.5828], ["Hf", 0.7525, 0.4145, 0.7592], ["Hf", 0.0397, 0.9528, 0.7208], ["O", 0.7305, 0.522, 0.581], ["Hf", 0.5221, 0.1266, 0.8026], ["O", 0.5943, 0.0964, 0.4723], ["O", 0.9543, 0.819, 0.7602], ["O", 0.0413, 0.9535, 0.5115], ["Be", 0.1022, 0.4732, 0.6992], ["Hf", 0.5907, 0.5925, 0.9093], ["O", 0.0348, 0.2282, 0.9522], ["O", 0.6935, 0.7072, 0.4993], ["O", 0.947, 0.0526, 0.7752], ["O", 0.8316, 0.9939, 0.6107], ["Be", 0.7638, 0.2905, 0.8386], ["O", 0.837, 0.4951, 0.7031], ["O", 0.3801, 0.8683, 0.9845], ["O", 0.2122, 0.3016, 0.5998], ["Hf", 0.7895, 0.1509, 0.6482], ["O", 0.7457, 0.2833, 0.6962], ["Hf", 0.2416, 0.0314, 0.8796], ["O", 0.3848, 0.1906, 0.6368], ["Hf", 0.2178, 0.2821, 0.7447], ["Be", 0.472, 0.4259, 0.5427], ["O", 0.1082, 0.33, 0.6859], ["Hf", 0.4451, 0.4652, 0.7544], ["Hf", 0.6785, 0.1608, 0.9129], ["O", 0.0819, 0.2611, 0.7854], ["O", 0.8508, 0.0073, 0.6982], ["Hf", 0.5479, 0.2224, 0.703], ["O", 0.8689, 0.8554, 0.4705], ["O", 0.7087, 0.5096, 0.9492], ["O", 0.9722, 0.1895, 0.5372], ["O", 0.7509, 0.2836, 0.6047], ["O", 0.8385, 0.271, 0.7901], ["O", 0.173, 0.0716, 0.5886], ["O", 0.3443, 0.3351, 0.7958], ["Hf", 0.8605, 0.3468, 0.5492], ["O", 0.8758, 0.8804, 0.9851], ["O", 0.5318, 0.501, 0.5037], ["Hf", 0.8484, 0.6824, 0.7177], ["O", 0.0134, 0.8386, 0.5848], ["O", 0.9267, 0.4328, 0.6137], ["O", 0.2413, 0.6044, 0.8666], ["O", 0.4405, 0.0269, 0.5835], ["O", 0.604, 0.1056, 0.6513], ["O", 0.0566, 0.4019, 0.5381], ["Hf", 0.0246, 0.2585, 0.8888], ["Hf", 0.8609, 0.5777, 0.8441], ["O", 0.1978, 0.5248, 0.9538], ["O", 0.066, 0.5886, 0.6711], ["O", 0.5469, 0.2321, 0.9502], ["O", 0.2641, 0.7621, 0.51], ["O", 0.548, 0.7602, 0.5869], ["O", 0.3871, 0.5678, 0.8058], ["O", 0.2482, 0.029, 0.9452], ["O", 0.8373, 0.2441, 0.8828], ["O", 0.6288, 0.9887, 0.9004], ["O", 0.2182, 0.8606, 0.8585], ["Be", 0.8938, 0.9299, 0.6533], ["O", 0.2162, 0.2165, 0.5056], ["Hf", 0.019, 0.8865, 0.8222], ["Hf", 0.3155, 0.1667, 0.5641], ["Hf", 0.3181, 0.933, 0.7344], ["O", 0.2152, 0.4837, 0.7327], ["O", 0.4731, 0.4665, 0.889], ["O", 0.5765, 0.3251, 0.7618], ["Hf", 0.3502, 0.7354, 0.8323], ["Be", 0.287, 0.5462, 0.6918], ["O", 0.3832, 0.0826, 0.8433], ["Be", 0.0848, 0.2683, 0.5236], ["O", 0.8645, 0.5817, 0.7779], ["O", 0.5321, 0.6988, 0.9564], ["O", 0.6024, 0.9566, 0.8064], ["O", 0.0689, 0.0791, 0.8648], ["O", 0.5039, 0.7495, 0.8649]]}, "definitions": "The barrier for holes is the channel's valence edge less the insulator's, and that for electrons is the insulator's conduction edge less the channel's. By our own rule, the glass's valence edge passes over one filled level for every 20 anions, which in oxides usually puts it 0.2 to 0.7 eV under the highest, and with nitrogen can put it further. Its conduction edge passes over up to as many empty levels that are spread over fewer than ten atoms.", "run_times": ["r²SCAN and HSE06 on the channel's crystal in our DFT code (8 atoms): 26 s on 16 vCPUs (Intel Xeon).", "melt, quench and vibrations of the glass with PET-MAD, 6 runs (98 atoms): 2,570 to 3,251 s each on 4 vCPUs (AMD EPYC).", "r²SCAN relaxation of the glass in our DFT code, 6 runs (98 atoms): 114 to 414 s each on 16 vCPUs (AMD EPYC, Intel Xeon).", "levels of the glass in our DFT code, once with HSE06 and twice with dielectric-dependent PBE0, 6 runs (98 atoms): 385 to 1,327 s each on 16 vCPUs (AMD EPYC, Intel Xeon).", "melt and quench of the insulator on the channel with PET-MAD, 10 runs (216 atoms): 940 to 1,894 s each on 16 vCPUs (AMD EPYC).", "r²SCAN relaxation of the stack in our DFT code, 10 runs (216 atoms): 102 to 387 s each on 16 vCPUs (AMD EPYC, Intel Xeon)."]}